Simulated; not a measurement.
{"formula": "CeCu2Si2", "space_group": "I4/mmm", "property": "relaxed structure and ground state", "method": {"name": "PBEsol", "program": "dft", "in_general": "The crystal is relaxed with density functional theory in a plane-wave PAW code, using PBEsol, a GGA functional, with spin. DFT starts from a learned potential's guess (PET-MAD or PET-OMat) where that lies near the starting structure, and from the starting structure too where the guess goes far. A few collinear magnetic orders are tried wherever a moment survives, and the relaxation keeps the starting symmetry unless such an order lowers it. All this is at 0 K, for perfectly ordered crystals, without zero-point energy, spin–orbit coupling, a Hubbard U or long-range dispersion forces."}, "notes": ["Ce's 4f electrons are in the valence. Functionals often place such levels poorly, and we haven't tested PBEsol on them."], "values": {"volume_Å3_per_atom": 15.77, "density_g_per_cm3": 6.81, "formation_energy_eV_per_atom": -0.603, "band_gap_eV": 0.0, "magnetic_order": "none"}, "structure": {"cell": {"a": 4.032, "c": 9.701}, "sites": [["Ce", "2a", 0, 0, 0], ["Cu", "4d", 0, 0.5, 0.25], ["Si", "4e", 0, 0, 0.3787]], "relaxed_in": "PBEsol", "starting_structure": "a measured one from the Crystallography Open Database", "before_relaxation": {"space_group": "I4/mmm", "cell": {"a": 4.092, "c": 9.91}, "sites": [["Ce", "2a", 0, 0, 0], ["Cu", "4d", 0, 0.5, 0.25], ["Si", "4e", 0, 0, 0.3794]]}}, "measured": ["Measured at 198 K: a = 4.092 Å and c = 9.910 Å (Cao et al., Crystal Growth & Design, 2011; COD 4500157). The relaxed volume is 5.0% smaller. In the measured cell, the relaxed fractional coordinates put every atom within 0.01 Å of its measured place."], "notes_on_the_results": {"notes": ["Relaxed CeCu₂Si₂: space group I4/mmm, 5 atoms in the primitive cell, 15.77 Å³ per atom, 6.81 g/cm³", "Neighbours: Ce has 8 Si at 3.08 Å and 8 Cu at 3.15 Å [2 more Si at 3.67 Å]. Cu has 4 Si at 2.37 Å, 4 Cu at 2.85 Å and 4 Ce at 3.15 Å. Si has 1 Si at 2.35 Å, 4 Cu at 2.37 Å and 4 Ce at 3.08 Å [1 more Ce at 3.67 Å].", "Formation energy: −0.603 eV per atom, from fcc Ce (space group Fm-3m), fcc Cu (space group Fm-3m) and Si (space group Fd-3m).", "Magnetism: no moments. No lower state came from starting with parallel or opposed spins. The first, coarse run had moments, which died in the relaxation.", "Band gap (PBEsol): none, so it is a metal. The density of states at the Fermi level, averaged over about 0.1 eV, is 0.74 per eV per atom."]}, "run_times": {"this_calculation": ["PBEsol single point, 12 runs: from 2 s (5 atoms, 400 k-points, light settings) to 2.8 min (10 atoms, 256 k-points, spin-polarised, light settings) on 4 vCPUs, summing to 6.3 min.", "PBEsol single point (10 atoms, 196 k-points, spin-polarised, light settings): 18 s on 16 vCPUs (AMD EPYC).", "PBEsol relaxation, 2 runs (5 atoms, 512 k-points, spin-polarised, 6 steps): 47 s to 1.9 min each on 4 vCPUs.", "PBEsol single point with band energies (5 atoms, 576 k-points, bands at 284 k-points): 16 s on 4 vCPUs (Intel Xeon).", "Together these used 42 vCPU-minutes."]}}